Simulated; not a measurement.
{"formula": "CaF2", "space_group": "Fm-3m", "property": "an insulator's onset of absorption, refractive index and limiting solar efficiency", "method": {"name": "an absorption spectrum, starting from the crystal as relaxed in r²SCAN", "program": "dft", "settings": {"gap": "G0W0", "wavelength": 589, "thickness": 500}, "run_in": "r²SCAN", "by_quantity": ["optical gap: r²SCAN with independent particles and G₀W₀'s gap, where absorption reaches 1 per μm; by direct transitions alone, 0.29 eV above the indirect gap", "band gap: G₀W₀ from r²SCAN", "birefringence: r²SCAN with independent particles and G₀W₀'s gap, at 589 nm; in size", "birefringence: r²SCAN with independent particles and G₀W₀'s gap, at long wavelengths; in size", "electronic permittivity: r²SCAN with independent particles and G₀W₀'s gap", "refractive index: r²SCAN with independent particles and G₀W₀'s gap, at 589 nm", "refractive index: r²SCAN with independent particles and G₀W₀'s gap, at long wavelengths"], "in_general": "Direct transitions are summed as independent particles, usually on r²SCAN's bands, and all are moved by one shift, to the chosen method's least direct gap. Excitons, local fields, phonons and spin–orbit coupling are left out. Abbe numbers are typically a quarter too high, and absorption near the edge is often only half the measured. The DFT code gives the shifted dielectric function and the gap's transitions, from few k-points, since it interpolates by k·p theory. Our own scripts work out the absorption, indices, Kane energy and a film's limiting efficiency under NREL's ASTM G173 spectrum.", "caveats": ["A shift to G₀W₀'s gap, with no excitons to draw the absorption back down, tends to make the index and its dispersion too low, most where the gap is wide."]}, "notes": ["A shift to G₀W₀'s gap, with no excitons to draw the absorption back down, tends to make the index and its dispersion too low, most where the gap is wide. Our tests of the index and the Abbe number were with HSE06's gap."], "values": {"photon_energy_at_which_absorption_reaches_1_per_μm_in_eV": "11.84 (by direct transitions alone, 0.29 eV above the indirect gap)", "height_of_the_onset_of_absorption_above_the_band_gap_in_eV": 0.29, "Kane_energy_of_the_transition_across_the_least_direct_gap_in_eV": 7.87, "spread_of_the_onset_of_absorption_between_polarisations_in_eV": 0, "absorption_coefficient_at_589_nm_in_per_μm": 0, "limiting_solar_efficiency_of_a_film_500_nm_thick_in_%": 0, "refractive_index_at_589_nm": 1.43, "refractive_index_at_589_nm_if_that_lies_below_the_direct_gap": 1.43, "long-wave_refractive_index_by_independent_particles": 1.42, "electronic_permittivity_by_independent_particles": 2.02, "birefringence_at_589_nm": 0, "birefringence_at_589_nm_if_that_lies_below_the_direct_gap": 0, "long-wave_birefringence_by_independent_particles": 0, "Abbe_number": 143.2, "band_gap_by_G₀W₀_to_which_the_spectrum_is_moved_in_eV": 11.55}, "structure": {"cell": {"a": 5.439}, "sites": [["Ca", "4a", 0, 0, 0], ["F", "8c", 0.25, 0.25, 0.25]], "relaxed_in": "r²SCAN", "starting_structure": "a measured one from the Crystallography Open Database"}, "notes_on_the_results": {"notes": ["Optical spectrum by independent particles, in the DFT code with r²SCAN, without excitons, local fields, phonons or spin–orbit coupling. Every transition is moved up by 3.55 eV, which makes the least direct gap the same as in G₀W₀ from r²SCAN, 11.84 eV. The band gap in G₀W₀ from r²SCAN is 11.55 eV, and without phonons nothing is absorbed between the two.", "The transition across r²SCAN's least direct gap, at Γ, is allowed: its Kane energy 2|p|²/m is 7.87 eV, as a mean over polarisations. That is summed over the 3 transitions within about 0.03 eV of the lowest.", "Averaged over polarisations, absorption reaches 1 per μm (10⁴ cm⁻¹) at 11.84 eV, which is 0.29 eV above the band gap of 11.55 eV, and 10 per μm at 12.16 eV. At 589 nm (2.10 eV) there is none.", "Up to 19 eV, the mean ε₂ has a peak of 5.0 at 14.7 eV.", "With the ions held, the mean permittivity is 2.02 in the static limit, for a long-wave index of 1.42. At 589 nm the refractive index is 1.43. The index rises by 0.0030 from 656 to 486 nm, for an Abbe number of 143.2.", "So wide a gap takes little sunlight: a film 500 nm thick would have a limiting efficiency of 0.0%."]}, "run_times": {"this_calculation": ["G₀W₀@r²SCAN quasiparticle energies with their ground state, 6 runs (3 atoms): from 6 s (2×2×2 k-mesh, 103 bands, 100 eV screening cutoff) to 7.0 min (2×2×2 k-mesh, 1,354 bands, 600 eV screening cutoff) on 4 vCPUs (Intel Xeon), summing to 8.5 min.", "r²SCAN single point with band energies (3 atoms, 6×6×6 k-mesh, bands at 9 k-points): 2 s on 4 vCPUs (Intel Xeon).", "r²SCAN single point with independent-particle optics, 2 runs (3 atoms, 432 k-points): 5 s (1 k-point for the optics, 13 empty bands) and 12 s (17 empty bands) on 4 vCPUs (Intel Xeon).", "Together these used 35 vCPU-minutes."]}}